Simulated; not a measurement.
{"formula": "C10H11ClN2O2S", "space_group": "P-1", "property": "band gap", "method": {"name": "HSE06, without phonons or spin–orbit coupling, but for the values that name the coupling", "program": "dft", "known_error": ""}, "notes": ["HSE06's band edges were sought on its k-mesh, at points where the ground state's bands lie at or near their edges, and where its own levels pointed to a narrower gap. So a place that symmetry doesn't fix is usually taken from those bands, and is only rough.", "Coordinates of k are in the reciprocal axes of the conventional cell."], "values": {"band_gap_eV": 3.86, "gap_type": "indirect, but nearly direct", "valence_top_at": "zone-boundary point k = (0.5, 0.5, 0.5)", "conduction_bottom_at": "near k = (0.46, 0.2, −0.29)", "least_direct_gap_eV": 3.88, "least_direct_gap_at": "near k = (0.47, 0.21, 0.65)", "band_gap_with_spin_orbit_eV": 3.86}, "structure": {"cell": {"a": 7.004, "b": 7.275, "c": 11.348, "alpha": 79.52, "beta": 79.02, "gamma": 80.97}, "sites": [["C", "2i", 0.076, 0.0471, 0.2764], ["C", "2i", 0.0966, 0.6313, 0.7091], ["C", "2i", 0.1989, 0.9818, 0.0657], ["C", "2i", 0.2116, 0.7859, 0.0815], ["C", "2i", 0.2766, 0.3483, 0.6564], ["C", "2i", 0.2807, 0.0802, 0.9548], ["C", "2i", 0.3125, 0.6889, 0.9893], ["C", "2i", 0.3527, 0.2628, 0.5429], ["C", "2i", 0.385, 0.9833, 0.8636], ["C", "2i", 0.4023, 0.788, 0.8823], ["H", "2i", 0.0467, 0.2263, 0.1244], ["H", "2i", 0.0599, 0.8478, 0.5687], ["H", "2i", 0.1427, 0.708, 0.1647], ["H", "2i", 0.1626, 0.2738, 0.7161], ["H", "2i", 0.2348, 0.2674, 0.4916], ["H", "2i", 0.2661, 0.2331, 0.9407], ["H", "2i", 0.3197, 0.5372, 0.0011], ["H", "2i", 0.3927, 0.3545, 0.7072], ["H", "2i", 0.4118, 0.1155, 0.5673], ["H", "2i", 0.4588, 0.0573, 0.78], ["H", "2i", 0.4704, 0.3354, 0.4856], ["O", "2i", 0.0693, 0.5627, 0.8165], ["O", "2i", 0.1918, 0.5408, 0.6193], ["N", "2i", 0.0325, 0.8138, 0.6617], ["N", "2i", 0.099, 0.0896, 0.1548], ["S", "2i", 0.1661, 0.848, 0.3587], ["Cl", "2i", 0.4605, 0.3327, 0.2311]], "relaxed_in": "r²SCAN+rVV10", "starting_structure": "a measured one from the Crystallography Open Database"}, "ground_state": {"method": "r²SCAN+rVV10", "program": "dft", "energy_above_hull_meV_per_atom": 226, "band_gap_eV": 3.15, "magnetic_order": "none"}, "notes_on_the_results": {"notes": ["Spin–orbit coupling doesn't change the gap in r²SCAN on this structure, and so is taken not to change HSE06's.", "The remaining notes are on the crystal's structure and ground state.", "Its volume ends 8% smaller than in the measured structure from which it began. The calculation leaves out thermal and zero-point expansion."]}, "run_times": {"this_property": ["HSE06 single point with band energies (54 atoms, 12 k-points, bands at 8 k-points): 26 s on 16 vCPUs (AMD EPYC).", "r²SCAN single point, 2 runs (54 atoms): 7 s (24 k-points) and 17 s (84 k-points) on 16 vCPUs (AMD EPYC).", "r²SCAN single point with band energies, 3 runs (54 atoms, 24 k-points): from 11 s (bands at 15 k-points) to 18 s (bands at 105 k-points) on 16 vCPUs (AMD EPYC), summing to 44 s.", "r²SCAN+SOC single point with band energies (54 atoms, 24 k-points, with a search for the band edges over many further k-points): 22 s on 16 vCPUs (AMD EPYC).", "Together these used 31 vCPU-minutes.", "Of these, the runs added for a study of the band edges with spin–orbit coupling (methods run: r²SCAN, r²SCAN+SOC) used 24 vCPU-minutes.", "A calculation may also rest on runs that weren't added for it."]}}